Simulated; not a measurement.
{"formula": "HfZr2NiRu2Al3", "space_group": "Amm2", "property": "electric field gradients and quadrupole couplings", "method": {"name": "r²SCAN", "program": "our DFT code", "known_error": "In our tests on 74 crystals, 83 quadrupole couplings of various elements lay typically 10% from the measured ones, and within 25% four times in five, though small ones can be far off."}, "notes": ["The gradients are for atoms at rest. Vzz is the tensor's principal value of largest size. A coupling is the size of eQVzz/h, for the isotope's tabulated quadrupole moment Q (Stone, IAEA, INDC(NDS)-0833, 2021). A site's number counts its element's sites in the structure's order.", "Spin–orbit coupling is left out, which can move the gradients at and beside Hf. In our tests it moved some heavy elements' by next to nothing, and Bi's in Bi₂Se₃ by over half.", "The gradient at Ni is less sure than the known error says. In our repeats of gradients over 0.3 × 10²¹ V/m² that passed our other checks, our DFT code's and VASP's sizes differed by over a quarter at 17 of 48 sites of Ni and 12 of 44 of Ir, against 4% of all others."], "caution": "Some of these results are doubtful; see the notes after them.", "structure": {"cell": {"a": 3.37, "b": 12.317, "c": 7.158}, "sites": [["Hf", "2a", 0, 0, 0], ["Zr", "4d", 0, 0.2027, 0.3957], ["Ni", "2a", 0, 0, 0.598], ["Ru", "4e", 0.5, 0.1651, 0.0974], ["Al", "2b", 0.5, 0, 0.3501], ["Al", "4e", 0.5, 0.123, 0.7216]], "relaxed_in": "r²SCAN", "starting_structure": "a calculated one from the Open Quantum Materials Database"}, "values": {"sites": {"Hf": {"Vzz_1e21_V_per_m2": 13.4, "asymmetry": 0.56, "isotope": "177Hf", "quadrupole_coupling_size_MHz": 1088, "highest_NQR_line_MHz": 225}, "Zr": {"Vzz_1e21_V_per_m2": 5.0, "asymmetry": 0.62, "isotope": "91Zr", "quadrupole_coupling_size_MHz": 21.3, "highest_NQR_line_MHz": 5.99}, "Ni": {"Vzz_1e21_V_per_m2": 3.7, "asymmetry": 0.19, "isotope": "61Ni", "quadrupole_coupling_size_MHz": 14.5, "highest_NQR_line_MHz": 7.3}, "Ru": {"Vzz_1e21_V_per_m2": 10.0, "asymmetry": 0.1, "isotope": "101Ru", "quadrupole_coupling_size_MHz": 111, "highest_NQR_line_MHz": 33.3}, "Al1": {"Vzz_1e21_V_per_m2": 1.01, "asymmetry": 0.18, "Vzz_axis": "along a", "isotope": "27Al", "quadrupole_coupling_size_MHz": 3.58, "highest_NQR_line_MHz": 1.07}, "Al2": {"Vzz_1e21_V_per_m2": 0.91, "asymmetry": 0.32, "Vzz_axis": "along a", "isotope": "27Al", "quadrupole_coupling_size_MHz": 3.24, "highest_NQR_line_MHz": 0.953}}}, "ground_state": {"method": "r²SCAN", "program": "our DFT code", "energy_above_hull_meV_per_atom": 62, "magnetic_order": "none"}, "notes_on_the_results": {"notes": ["By Löwdin's projections, Al1's p orbital along the axis of Vzz holds 0.78 electrons, and the two across it 0.82 each on average; Al2's p orbital along the axis of Vzz holds 0.78 electrons, and the two across it 0.82 each on average. These counts move charge from anions to cations, so they compare only between sites with like neighbours, and to about 0.03 electron. In our tests an imbalance of under 0.2 electron followed the gradient poorly.", "At Hf, Zr, Ni and Ru, a coarser mesh of k-points may change the gradient by up to a quarter, or by 0.04 × 10²¹ V/m² where it is small."]}, "run_times": {"this_property": ["Our DFT code, r²SCAN single point with electric field gradients, 2 runs (9 atoms): 25 s (1,260 k-points) and 29 s (2,688 k-points) on 16 vCPUs (AMD EPYC).", "Our DFT code, r²SCAN single point (9 atoms, 600 k-points): 68 s on 4 vCPUs (Intel Xeon).", "Together these used 19 vCPU-minutes."]}}